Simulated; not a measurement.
{"formula": "TlReF6", "space_group": "C2/m", "property": "magnetic ordering temperature, exchange couplings and magnons", "method": {"name": "r²SCAN fit to collinear orders' energies, with a classical Monte Carlo", "program": "The DFT code and UppASD 6.0.2", "known_error": "On insulators in our tests, it came within a quarter of the measured ordering temperature for 8 of 17, and was mostly too high."}, "notes": ["These values belong to the calculated collinear order, which may well not be the real one, and another order would have others.", "The couplings are from the energies of collinear orders, with the relaxed crystal held. 14 runs were made, in cells of up to 32 atoms. The k-meshes have 36 to 72 points.", "The Curie–Weiss temperature is much rougher than an ordering temperature, and can have the wrong sign where couplings compete.", "A coupling's neighbours are the number of such pairs that an atom of its first site has, on average.", "With the same couplings, quantum spins S would have mean-field and Curie–Weiss temperatures (S + 1)/S times as large as these classical ones.", "The values leave out spin–orbit coupling.", "The remaining notes are on the crystal's structure and ground state.", "The magnetic orders were compared without spin–orbit coupling, which is strong on Re, and can change which is lowest.", "r²SCAN can choose the wrong magnetic order, or give one to a crystal that really has none."], "caution": "The crystal's structure or ground state is in some doubt; see the notes after the results.", "values": {"curie_temperature_K": 6.1, "mean_field_temperature_K": 8.5, "curie_weiss_temperature_K": 8.5, "model_keeps_the_order": true, "magnon_bandwidth_meV": 4.4, "spin_wave_stiffness_meV_Å2": 9.7, "exchange_stiffness_pJ_per_m": 0.06, "mean_spins_with_what_they_induce_μB": {"Re": 2.0}, "chief_couplings": [{"pair": "Re–Re", "distance_Å": 4.98, "neighbours": 2, "J_meV": -0.12}, {"pair": "Re–Re", "distance_Å": 5.23, "neighbours": 4, "J_meV": 0.4}, {"pair": "Re–Re", "distance_Å": 6.76, "neighbours": 4, "J_meV": 0.14}, {"pair": "Re–Re", "distance_Å": 6.88, "neighbours": 2, "J_meV": 0.05}, {"pair": "Re–Re", "distance_Å": 7.69, "neighbours": 2, "J_meV": 0.06}]}, "structure": {"cell": {"a": 6.882, "b": 7.875, "c": 4.98, "beta": 100.95}, "sites": [["Tl", "2a", 0, 0, 0], ["Re", "2d", 0, 0.5, 0.5], ["F", "4i", 0.236, 0, 0.5793], ["F", "8j", 0.0892, 0.3327, 0.7626]], "relaxed_in": "r²SCAN", "starting_structure": "a calculated one, made by putting other elements into a structure from the Materials Project or the Crystallography Open Database and relaxing it with the learned potential PET-OMat"}, "ground_state": {"method": "r²SCAN", "program": "dft", "energy_above_hull_meV_per_atom": 0, "magnetic_order": "ferromagnetic", "kind_of_order_is_decided_in_this_method": false}, "notes_on_the_results": {"notes": ["They are fitted to E = −Σ J e·e over pairs of unit vectors, so a positive J favours parallel spins. There are 5 couplings, out to 7.7 Å, which take in those of longer bonds. The fit has no separate term for one bond within that reach, at 7.66 Å, so its coupling is either missing or taken in by others. The fit misses the energies by 0.00 meV per spin, where those energies span 2.2 meV per spin.", "All of one atom's couplings add up to: Re +2.19 meV.", "In the model this order is stable against every small turn, so no spiral, canting or other order lies lower.", "The magnons are from linear spin-wave theory without anisotropy. Their stiffness is the geometric mean of three principal values that run from 2.9 to 19 meV Å².", "The remaining notes are on the crystal's structure and ground state.", "The crystal's relaxation began in space group R-3m with 8 atoms in the primitive cell, and didn't keep that symmetry.", "The magnetic order is undecided, since the lowest states are too close to rank with confidence.", "The gap depends on the order: in r²SCAN and on the same k-points, another state, with opposed spins and no net moment, has a gap that is 0.11 eV wider.", "Without a U, the gap in r²SCAN of a compound with moments on an open d shell can be several times too narrow."]}, "run_times": {"this_property": ["r²SCAN single point, 14 runs (spin-polarised): from 11 s (16 atoms, 72 k-points) to 42 s (32 atoms, 48 k-points) on 16 vCPUs (Intel Xeon), summing to 5.1 min.", "UppASD, classical Heisenberg Monte Carlo temperature scan with the model's ground state and spin waves (2 spins and 14 couplings per cell, supercells of some thousands of spins): 16 s on 16 vCPUs (AMD EPYC).", "Together these used 86 vCPU-minutes."]}}